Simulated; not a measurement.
{"formula": "MgZn3S4", "space_group": "Pm", "property": "lattice thermal conductivity", "of": {"temperature_K": 300}, "method": {"name": "the phonons' Boltzmann equation with three-phonon, four-phonon and isotope scattering, and wave-like tunnelling between branches, on forces from r²SCAN", "program": "The DFT code, phono3py 4.13 and FourPhonon 1.3, with our own scripts for the force constants", "known_error": "In our test of r²SCAN near 300 K on 44 crystals that are bonded in three dimensions, it lay typically 13% above single crystals' measured values and 50% above polycrystals', and one in ten was off by a factor of 2."}, "notes": ["Mg and Zn are ordered here on sites with like surroundings, over which a real sample may mix them at random. The conductivity is the ordered model's. Scattering by disorder is left out, so the disordered alloy's may be several times lower, above all where it mixes unlike masses.", "The conductivity is a mean over directions, for the perfect lattice as it is at 0 K, whether or not that survives to this temperature.", "The force constants were fitted to the forces in 178 randomly displaced supercells, with Born charges found by perturbation theory with r²SCAN.", "The strongest bonds set the cubic forces' share, which says little of a loosely held atom.", "The carriers' medians are weighted by the heat that each mode carries, and that of the free path needn't be the product of the other two. These medians follow whichever modes still carry the heat, so more scattering can raise them.", "Branches are counted from the lowest at each wavevector.", "The phonons' mesh has 1,377 wavevectors, and a listed mode's share of the heat is that of all its equivalent wavevectors together. The modes nearest Γ also stand for the longer waves that the mesh misses, so their shares, and those of the lowest frequencies, depend on the mesh.", "Tunnelling between branches is in the conductivity, and is left out of the shares of the heat and of the medians.", "The grains' walls are taken to scatter every phonon. The values by axis within one grain have the bulk crystal's tunnelling.", "An element's sites are numbered in the order in which the structure lists them.", "Wavevectors q are in the reciprocal axes of the conventional cell.", "The remaining notes are on the crystal's structure and ground state.", "The gap in r²SCAN is typically 20 to 30% too narrow, by our tests."], "values": {"conductivity_W_per_m_K": 16, "conductivity_by_axis_W_per_m_K": {"a": 17, "b": 18, "c": 14}, "isotopically_pure_conductivity_W_per_m_K": 17, "conductivity_in_100_nm_grains_W_per_m_K": 6.0, "conductivity_by_axis_within_one_100_nm_grain_W_per_m_K": {"a": 5.5, "b": 7.3, "c": 5.3}, "frequency_below_which_heat_is_carried_in_100_nm_grains_cm-1": {"50%": 67, "90%": 131}, "percent_of_heat_by_the_lowest_three_branches_in_100_nm_grains": 67, "lattice_thermal_diffusivity_mm2_per_s": 9.0, "isochoric_heat_capacity_MJ_per_m3_K": 1.82, "heat_carriers": {"median_free_path_nm": 250, "median_speed_km_per_s": 2.6, "median_lifetime_ps": 88, "percent_of_heat_capacity_that_carries_half_the_heat": 0.71}, "frequency_below_which_heat_is_carried_cm-1": {"50%": 45, "90%": 95}, "percent_of_heat_by_frequency_cm-1": {"0 to 20": 9, "20 to 40": 29, "40 to 60": 32, "60 to 80": 15, "80 to 100": 5, "100 to 120": 3, "120 to 140": 3, "over 140": 3}, "percent_of_heat_by_branch": {"1": 33, "2": 32, "3": 22, "4": 3, "5": 1, "6": 2, "7 to 24": 8}, "modes_that_carry_the_most_heat": [{"branch": 3, "at": "q = (0, 1/17, 0)", "equivalent_wavevectors": 2, "frequency_cm-1": 28, "speed_km_per_s": 5.4, "lifetime_ps": 220, "percent_of_heat": 2.4}, {"branch": 3, "at": "q = (1/9, 1/17, 0)", "equivalent_wavevectors": 4, "frequency_cm-1": 41, "speed_km_per_s": 5.2, "lifetime_ps": 110, "percent_of_heat": 2.2}, {"branch": 3, "at": "q = (0, 1/17, 1/9)", "equivalent_wavevectors": 4, "frequency_cm-1": 41, "speed_km_per_s": 5.3, "lifetime_ps": 110, "percent_of_heat": 2.1}, {"branch": 1, "at": "q = (1/9, 0, 0)", "equivalent_wavevectors": 2, "frequency_cm-1": 15, "speed_km_per_s": 2.6, "lifetime_ps": 680, "percent_of_heat": 2.1}, {"branch": 3, "at": "q = (1/9, 0, 0)", "equivalent_wavevectors": 2, "frequency_cm-1": 36, "speed_km_per_s": 6.0, "lifetime_ps": 120, "percent_of_heat": 2.0}, {"branch": 2, "at": "q = (1/9, 0, 0)", "equivalent_wavevectors": 2, "frequency_cm-1": 16, "speed_km_per_s": 2.6, "lifetime_ps": 550, "percent_of_heat": 1.8}, {"branch": 3, "at": "q = (0, 0, 1/9)", "equivalent_wavevectors": 2, "frequency_cm-1": 30, "speed_km_per_s": 5.4, "lifetime_ps": 140, "percent_of_heat": 1.7}, {"branch": 2, "at": "q = (0, 1/17, 0)", "equivalent_wavevectors": 2, "frequency_cm-1": 14, "speed_km_per_s": 2.8, "lifetime_ps": 560, "percent_of_heat": 1.7}], "heat_capacity_weighted_anharmonic_linewidth_percent_of_frequency": 1.5, "cubic_forces_at_classical_thermal_displacements_percent_of_harmonic": 21, "four_phonon_percent_of_heat_carrying_phonons_scattering": 10, "tunnelling_percent_of_conductivity": 1}, "structure": {"cell": {"a": 6.308, "b": 3.856, "c": 6.694, "beta": 90.03}, "sites": [["Mg", "1a", 0, 0, 0], ["Zn", "1a", 0.4992, 0, 0.6632], ["Zn", "1b", 0.4993, 0.5, 0.17], ["Zn", "1b", 1, 0.5, 0.5004], ["S", "1a", 0.1276, 0, 0.6577], ["S", "1a", 0.6125, 0, 0.9988], ["S", "1b", 0.1301, 0.5, 0.1768], ["S", "1b", 0.6271, 0.5, 0.5006]], "relaxed_in": "r²SCAN", "starting_structure": "a calculated one from the Alexandria database"}, "ground_state": {"method": "r²SCAN", "program": "dft", "energy_above_hull_meV_per_atom": 19, "magnetic_order": "none"}, "notes_on_the_results": {"notes": ["The conductivity would be 12% higher without four-phonon scattering, and 1% lower in the relaxation-time approximation.", "Our own correction for the longest sound waves, which phono3py's mesh samples poorly, gives 13% of the conductivity.", "By the fitted force constants, the lowest optical mode at Γ is 69 cm⁻¹, moving the atoms mostly along b, with 75% of its kinetic energy on Zn (38% on Zn2 and 36% on Zn3) and 25% on S (12% on S2 and 12% on S1); and the lowest mode of the waves that double the cell, at q = (0, 0, 1/2), is 51 cm⁻¹, moving the atoms mostly along b, with 68% of its kinetic energy on Zn (36% on Zn3 and 17% on Zn1) and 30% on S (14% on S1).", "A separate calculation of its harmonic spectrum, by frozen waves, found no imaginary mode at its own wavevectors."]}, "run_times": {"this_property": ["Drawing of randomly displaced supercells: 2 s on 4 vCPUs (Intel Xeon).", "r²SCAN single point, 100 runs: from 18 s (24 atoms, 18 k-points) to 74 s (32 atoms, 12 k-points) on 4 vCPUs (AMD EPYC), summing to 53 min.", "r²SCAN single point, 82 runs: from 8 s (40 atoms, 9 k-points) to 20 s (40 atoms, 3×3×3 k-mesh) on 16 vCPUs (AMD EPYC), summing to 16 min.", "r²SCAN DFPT permittivity and Born charges with their ground state (8 atoms, 90 k-points, further k-points of its own for the field's response): 40 s on 16 vCPUs (Intel Xeon).", "phono3py and FourPhonon, phonon Boltzmann transport with three-phonon scattering and randomly sampled four-phonon processes, after a fit of force constants to given forces (8 atoms, 1,377 three-phonon q-points): 7.0 min on 16 vCPUs (Intel Xeon).", "Together these used 9.8 vCPU-hours."]}}